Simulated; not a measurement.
{"material": "amorphous Si₁₀Ge₇Se₈₃", "family": "selector and phase-change alloys", "design": {"base": "Se", "second": "Ge", "second_percent": 7, "third": "Si", "third_percent": 10, "fourth": null, "fourth_percent": 0}, "nominal_atomic_percent": {"Ge": 7.0, "Se": 83.0, "Si": 10.0}, "method": "One cell of this glass, which learned potentials quenched from the melt and DFT then relaxed. One cell's values scatter about the glass's. The melts were cooled under a load, which was chosen to bring six trial glasses near their measured densities. So fast a quench leaves more disorder than a real glass has, and the composition may really crystallise or unmix. VASP then calculated the cells in r²SCAN+rVV10 at one k-point, without spin. A cell counts as relaxed if no force is over 0.15 eV/Å. A learned potential proposes how the ions follow a strain or a field, and directions in which it slides are pinned. That can leave one cell's modulus a fifth too high. The moduli are Voigt's averages, an upper bound. Neighbours are counted within 0.4 Å of the sum of their covalent radii but not across four-membered rings, and their means are over the atoms. The mean bond length averages each kind of bond's median. The formation energy is from the elements' crystals and molecules, whose runs had their own cutoff and k-meshes, with no correction. The electrons' responses are plain r²SCAN's. The spectrum is of independent electrons on a finer mesh, with the empty bands raised by HSE06's shift. Tauc's line is fitted where α is 100,000 to 400,000 per cm. The index is at 1550 nm, from that spectrum alone. The index leaves out the defects' absorption, below the Tauc gap or under 0.25 eV in r²SCAN. A nearly gapless cell's index can be a fifth from the others'.", "check_against_measurements": {"summary": "Against measurements on chalcogenide films and glasses, this method's mean error, and its root-mean-square error in a change, were: density 3% low and 4% (32 cases, and 1 with no value); Young's modulus 14% low and 20% (32 cases); index 7% high and 11% (18 cases); dielectric constant κ 4% high and 24% (8 cases, and 2 with no value); Tauc gap 22% low and 29% (27 cases). Over amorphous materials of all sorts, they were 1% high and 2% for 50 bond lengths, and 1% high and 13% for 53 coordination numbers. Between like materials the Tauc gap did no better than predicting no change. There were too few cases to judge dielectric constant κ. No formation energy or thermal conductivity was compared.", "properties": {"density": {"bar": "met", "least_change_taken_as_resolved": "10%"}, "Young's modulus": {"bar": "missed, with an error in a change of 20%, against a bar of 13% and 44% for predicting no change", "least_change_taken_as_resolved": "22%"}, "refractive index": {"bar": "missed, with an error in a change of 11%, against a bar of 3.5% and 22% for predicting no change", "least_change_taken_as_resolved": "13%"}, "mean bond length": {"bar": "missed, with an error in a change of 2.7% among films, against a bar of 2% and 22% for predicting no change", "least_change_taken_as_resolved": "4%"}, "mean coordination number": {"bar": "missed, with an error in a change of 13% (15% among films), against a bar of 10% and 69% for predicting no change", "least_change_taken_as_resolved": "17%"}}, "failed": {"Tauc gap, between like materials": "an error in a change of 29%, against a bar of 9% and 24% for predicting no change"}}, "atoms_in_the_cell": {"Ge": 7, "Se": 83, "Si": 10}, "density_g_per_cm3": 3.898, "youngs_modulus_gpa": 11.591, "mean_coordination": 2.34, "mean_bond_length_angstrom": 2.34, "formation_energy_ev_per_atom": -0.134, "static_dielectric_constant": 6.566, "refractive_index": 2.334, "tauc_gap_ev": 1.824, "bulk_modulus_gpa": 9.507, "shear_modulus_gpa": 4.469, "electronic_dielectric_constant": 5.512, "hse06_gap_between_levels_at_gamma_ev": 2.35, "failures": [], "structure_from_the_learned_potential": {"cubic_cell_side_angstrom": 14.459, "positions_angstrom": {"Ge": [[9.786, 12.174, 14.114], [1.983, 1.69, 11.283], [13.599, 3.788, 12.098], [5.54, 4.061, 1.222], [3.618, 10.323, 5.003], [10.388, 4.236, 6.602], [4.394, 10.511, 1.306]], "Se": [[12.861, 5.092, 13.944], [7.244, 3.182, 10.384], [10.692, 8.486, 2.507], [1.89, 11.756, 4.226], [13.054, 11.195, 10.567], [1.396, 0.064, 7.976], [14.053, 12.435, 14.046], [14.175, 11.35, 7.092], [0.703, 2.096, 5.008], [9.286, 7.091, 13.825], [3.018, 13.825, 4.426], [11.198, 10.324, 13.59], [6.773, 2.456, 2.477], [3.145, 14.111, 11.612], [10.977, 14.184, 0.076], [8.035, 9.624, 4.757], [2.241, 9.863, 0.456], [5.057, 11.105, 6.746], [3.001, 1.681, 2.083], [3.454, 3.288, 0.412], [12.444, 7.115, 7.091], [13.562, 5.25, 6.261], [2.451, 8.38, 5.751], [8.31, 3.849, 5.512], [10.456, 0.709, 6.662], [3.669, 7.846, 9.118], [2.113, 5.234, 3.606], [5.481, 10.929, 10.33], [14.013, 7.534, 3.009], [12.595, 13.857, 12.866], [3.817, 10.313, 11.945], [3.515, 3.499, 10.982], [7.049, 8.15, 8.079], [0.344, 4.375, 2.227], [8.739, 12.07, 8.668], [14.129, 5.087, 10.216], [5.407, 6.125, 2.346], [1.016, 13.889, 0.722], [14.09, 13.683, 6.734], [4.473, 2.903, 5.145], [9.984, 12.718, 10.537], [2.399, 7.583, 0.849], [6.236, 9.491, 0.174], [8.329, 1.615, 11.843], [0.243, 1.159, 9.769], [11.573, 2.635, 11.613], [0.687, 2.34, 13.142], [10.094, 9.415, 5.963], [0.002, 8.241, 12.298], [8.345, 12.365, 12.235], [7.709, 6.39, 2.774], [7.35, 13.933, 8.421], [9.868, 3.301, 0.537], [6.485, 7.607, 11.573], [9.967, 12.928, 4.524], [0.587, 10.073, 10.872], [5.045, 9.48, 3.304], [12.341, 10.716, 8.367], [10.601, 6.052, 8.158], [8.844, 13.809, 2.646], [13.842, 0.655, 2.019], [5.411, 0.368, 11.837], [11.942, 11.97, 3.677], [9.329, 9.131, 12.725], [7.884, 6.142, 5.074], [6.931, 1.047, 0.599], [4.685, 1.348, 8.294], [1.165, 6.43, 11.453], [7.068, 11.592, 5.619], [5.025, 13.358, 3.319], [3.673, 6.821, 13.428], [4.335, 6.971, 5.517], [12.744, 8.594, 1.348], [6.604, 4.456, 13.593], [8.262, 11.867, 1.47], [11.883, 4.517, 4.794], [13.723, 9.221, 4.668], [2.228, 4.275, 7.48], [4.411, 12.888, 1.108], [10.825, 2.486, 8.137], [5.931, 4.83, 8.131], [9.719, 5.633, 11.974], [8.136, 0.546, 6.453]], "Si": [[0.859, 2.22, 2.743], [7.974, 2.681, 13.853], [2.318, 3.662, 5.277], [5.661, 8.738, 9.77], [5.143, 6.937, 7.666], [11.505, 9.785, 4.202], [5.221, 2.116, 10.381], [4.333, 3.402, 7.355], [5.01, 8.614, 12.966], [10.932, 4.16, 13.185]]}}, "structure_relaxed_by_dft": {"cubic_cell_side_angstrom": 14.625, "positions_angstrom": {"Ge": [[9.969, 12.251, 13.972], [1.998, 1.701, 11.398], [13.782, 3.696, 12.303], [5.647, 4.213, 1.223], [3.651, 10.531, 5.008], [10.467, 4.282, 6.769], [4.325, 10.596, 1.271]], "Se": [[13.009, 4.949, 14.197], [7.257, 3.293, 10.473], [10.732, 8.855, 2.416], [2.053, 12.025, 4.049], [13.242, 10.459, 10.168], [1.035, 0.692, 7.928], [14.282, 12.358, 0.617], [1.556, 11.597, 8.21], [0.707, 2.097, 4.92], [9.335, 7.151, 14.04], [3.284, 13.995, 4.289], [11.319, 10.38, 13.309], [6.804, 2.52, 2.435], [3.188, 14.284, 11.46], [11.395, 14.169, 13.99], [7.977, 9.796, 4.728], [2.184, 9.779, 0.515], [5.092, 11.307, 6.747], [3.007, 1.929, 2.05], [3.485, 3.572, 0.422], [12.327, 7.275, 7.414], [13.613, 5.584, 6.476], [2.436, 8.615, 5.764], [8.332, 3.916, 5.75], [10.498, 0.764, 6.624], [3.549, 7.969, 9.215], [1.955, 5.454, 3.834], [5.352, 11.019, 10.486], [14.002, 7.773, 3.01], [13.27, 12.999, 13.216], [3.731, 10.296, 12.08], [3.495, 3.524, 11.038], [6.927, 8.314, 8.144], [0.305, 4.635, 2.303], [8.77, 12.257, 8.674], [14.369, 5.097, 10.487], [5.628, 6.268, 2.398], [1.011, 14.178, 1.089], [0.141, 13.314, 7.291], [4.447, 3.06, 5.151], [9.981, 12.959, 10.535], [2.549, 7.522, 0.937], [6.232, 9.614, 0.172], [8.364, 1.74, 11.884], [0.112, 1.227, 10.043], [11.713, 2.653, 11.738], [0.737, 2.258, 13.325], [10.024, 9.438, 5.924], [14.23, 7.981, 12.842], [8.369, 12.565, 12.248], [7.91, 6.46, 2.953], [7.389, 14.138, 8.405], [9.952, 3.152, 0.465], [6.433, 7.675, 11.653], [10.005, 13.098, 4.417], [0.118, 10.062, 11.915], [5.096, 9.705, 3.311], [14.565, 9.925, 8.288], [10.64, 5.987, 8.462], [9.173, 13.983, 2.421], [13.91, 1.146, 1.701], [5.437, 0.385, 11.802], [12.125, 12.143, 3.993], [9.266, 9.172, 12.928], [7.938, 6.197, 5.268], [6.89, 1.123, 0.531], [4.781, 1.462, 8.276], [1.101, 6.466, 11.818], [7.079, 11.809, 5.587], [5.187, 13.571, 2.952], [3.781, 6.852, 13.626], [4.248, 7.121, 5.563], [12.836, 8.912, 1.333], [6.724, 4.582, 13.752], [8.455, 12.1, 1.212], [11.984, 4.746, 5.003], [13.702, 9.34, 4.764], [2.142, 4.232, 7.549], [4.304, 12.977, 0.881], [10.928, 2.452, 8.205], [5.827, 4.991, 8.195], [9.883, 5.699, 12.208], [8.178, 0.612, 6.446]], "Si": [[0.846, 2.47, 2.674], [7.996, 2.723, 13.949], [2.25, 3.712, 5.312], [5.559, 8.838, 9.882], [5.021, 7.092, 7.727], [11.517, 9.962, 4.258], [5.241, 2.182, 10.403], [4.306, 3.5, 7.38], [5.042, 8.69, 13.134], [11.051, 4.123, 13.353]]}}, "run_times": ["melt and quench on a learned NEP in LAMMPS, and an anneal on PET-MAD-S 1.6, 6 runs (100 atoms): 1,107 to 1,192 s each on 4 vCPUs (AMD EPYC).", "r²SCAN+rVV10 relaxation in VASP, 6 runs (100 atoms): 526 to 2,785 s each on 16 vCPUs (AMD EPYC, Intel Xeon).", "r²SCAN response to a field in VASP, 4 runs (100 atoms): 1,369 to 2,856 s each on 16 vCPUs (AMD EPYC, Intel Xeon).", "r²SCAN+rVV10 force constants in VASP, 4 runs (100 atoms): 546 to 758 s each on 16 vCPUs (AMD EPYC).", "r²SCAN+rVV10 elastic constants in VASP, 6 runs (100 atoms): 775 to 1,656 s each on 16 vCPUs (AMD EPYC).", "HSE06 levels in VASP, 4 runs (100 atoms): 158 to 520 s each on 16 vCPUs (AMD EPYC, Intel Xeon).", "r²SCAN optical spectrum in VASP, 4 runs (100 atoms): 701 to 954 s each on 16 vCPUs (AMD EPYC, Intel Xeon)."]}